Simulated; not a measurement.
{"formula": "CrTiAsO6", "space_group": "P-31c", "property": "electric field gradients and quadrupole couplings", "method": {"name": "r²SCAN+U (U = 1 eV on Cr and 1.4 eV on Ti)", "program": "dft", "known_error": "In our tests on 74 crystals, none a known magnet or with a U, 83 quadrupole couplings lay typically 10% from the measured ones, but small ones can be far off, and in four salts with nearly degenerate d orbitals Fe's Mössbauer splittings were mostly 1.6 to 3 times too large."}, "notes": ["The gradients are for atoms at rest. Vzz is the tensor's principal value of largest size. A coupling is the size of eQVzz/h, for the isotope's tabulated quadrupole moment Q (Stone, IAEA, INDC(NDS)-0833, 2021).", "The gradients are those of the magnetic state, whose order, uneven filling of the orbitals or slight distortion can give a site a gradient or an asymmetry that the structure's symmetry forbids. Where it makes a site's atoms differ, the largest is given. An NQR line leaves out the hyperfine field of that order, which would split it.", "The remaining notes are on the crystal's structure and ground state.", "In our tests on oxides, the gap in r²SCAN with a U missed measured ones by 0.5 eV on average, and was about as often too wide as too narrow.", "r²SCAN+U can choose the wrong magnetic order, or give one to a crystal that really has none."], "structure": {"cell": {"a": 4.88, "c": 8.569}, "sites": [["Cr", "2b", 0, 0, 0], ["Ti", "2c", "1/3", "2/3", 0.25], ["As", "2d", "2/3", "1/3", 0.25], ["O", "12i", 0.0183, 0.3558, 0.6316]], "relaxed_in": "r²SCAN+U (U = 1 eV on Cr and 1.4 eV on Ti)", "starting_structure": "a calculated one from the Alexandria database"}, "values": {"sites": {"Cr": {"Vzz_1e21_V_per_m2": -0.113, "asymmetry": 0.08, "isotope": "53Cr", "quadrupole_coupling_size_MHz": 0.41, "highest_NQR_line_MHz": 0.205}, "Ti": {"Vzz_1e21_V_per_m2": 3.3, "asymmetry": 0.0, "isotope": "49Ti", "quadrupole_coupling_size_MHz": 19.7, "highest_NQR_line_MHz": 4.22}, "As": {"Vzz_1e21_V_per_m2": 0.45, "asymmetry": 0.01, "Vzz_axis": "along c", "isotope": "75As", "quadrupole_coupling_size_MHz": 3.38, "highest_NQR_line_MHz": 1.69}, "O": {"Vzz_1e21_V_per_m2": 10.1, "asymmetry": 0.78, "isotope": "17O", "quadrupole_coupling_size_MHz": 6.26, "highest_NQR_line_MHz": 1.72}}}, "ground_state": {"method": "r²SCAN+U", "program": "dft", "energy_above_hull_meV_per_atom": 84, "magnetic_order": "antiferromagnetic"}, "notes_on_the_results": {"notes": ["By Löwdin's projections, As's p orbital along the axis of Vzz holds 0.66 electrons, and the two across it 0.67 each on average. These counts move charge from anions to cations, so they compare only between sites with like neighbours, and to about 0.03 electron. In our tests an imbalance of under 0.2 electron followed the gradient poorly."]}, "run_times": {"this_property": ["r²SCAN+U single point with electric field gradients (36 atoms, 160 k-points, spin-polarised): 38 s on 16 vCPUs (AMD EPYC).", "r²SCAN+U single point (36 atoms, 160 k-points, spin-polarised): 46 s on 16 vCPUs (AMD EPYC).", "Together these used 22 vCPU-minutes."]}}